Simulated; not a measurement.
{"series": "Wet etching by H₂SO₅, as an oxidant, with 3 further water molecules: Si–CH₃, with OH or F on the centre", "what_changes": "the number of F groups on the centre", "about": "These values are gathered from the members' own records, and the series may have further members that aren't given here. A pair of members is compared in the methods that have both. The methods disagree on it if two put it in opposite orders, each by more than any stated margin, and it's otherwise too close to tell if one is within that margin. Signs are counted likewise. A percentage is null where the mean size is within the margin. Agreement between methods doesn't show that they're right.", "quantities": [{"quantity": "the free-energy barrier at 25 °C, in kJ/mol, as the largest rise from the separate reactants, their complex or an intermediate", "methods_and_checks": ["Each cluster is a free molecule, whose name gives the bond that breaks after a dash, or as atoms 1 and 2 of its SMILES, and one step's rate isn't a film's etch rate. The functionals' values are def2-TZVPD single points by PySCF 2.15.1, in SMD water unless another continuum is named, on B3LYP-D4's structures, which a learned potential proposed, and with B3LYP-D4's vibrations. Any CCSD(T) is Psi4 1.11's DLPNO, with MP2's correction to the basis limit and ωB97M-V's solvation. The separate reactants are the cluster alone, and the etchant with its waters, each at 1 mol/L but for water, which is pure. Every method's barrier is along the path whose top is the lowest found by ωB97M-V, though it may start from a minimum beside that path, and every method's highest free energy is on that same path, which needn't be the lowest by the other methods. These calculations missed their check against measurements. ωB97M-V's barriers are 13 kJ/mol (17%) off on average for molecules in water, and order 49 of 53 clearly different pairs rightly, but its differences are about as far off as the measured ones are large. Against films' etch rates it's 27 kJ/mol (30%) off for Si, Ge and their compounds, and 44 (54%) too low for metals' oxides. It orders only 24 of 35 clear pairs of films rightly, and wrongly makes nitride faster than silica in dilute HF, and Ge slower than Si in H₂O₂.", "In our oxidations by peroxides, ωB97M-V is on average 14 kJ/mol (about 12% of the barrier) above CCSD(T) at 100 highest saddles whose O–O is over 1.7 Å, by up to 49, but on average level with it at 292 shorter ones. So a barrier with a long O–O is probably too high, and its choice between two mechanisms with unlike O–O lengths is unreliable.", "The products' complex is the lowest oxidised form that was found, which may lie further steps beyond the last saddle.", "The etchant's parts start together, and the cost of bringing them together from a dilute bath is left out."], "members": [{"member": "Si(OH)₃–CH₃", "note": "Oxidation in several steps. Its zero leaves out the coming together of HSO₅⁻ and H₃O⁺ from a dilute bath, whose free energy is +20 kJ/mol by ωB97M-V at 1 mol/L, from three waters round each.", "ωB97M-V": 162.0, "PBE0-D3(BJ)": 137.4, "r²SCAN-D4": 101.8, "LC-ωPBE-D3(BJ)": 179.4, "ωB97M-V in C-PCM": 167.0}, {"member": "Si(OH)₂F–CH₃", "note": "Oxidation in several steps. Its zero leaves out the coming together of HSO₅⁻ and H₃O⁺ from a dilute bath, whose free energy is +20 kJ/mol by ωB97M-V at 1 mol/L, from three waters round each.", "ωB97M-V": 147.0, "PBE0-D3(BJ)": 125.6, "r²SCAN-D4": 87.6, "LC-ωPBE-D3(BJ)": 167.1, "ωB97M-V in C-PCM": 140.8}, {"member": "Si(OH)F₂–CH₃", "note": "Oxidation in several steps. Its zero leaves out the coming together of HSO₅⁻ and H₃O⁺ from a dilute bath, whose free energy is +20 kJ/mol by ωB97M-V at 1 mol/L, from three waters round each. Its record lists a doubt.", "ωB97M-V": 153.9, "PBE0-D3(BJ)": 123.2, "r²SCAN-D4": 80.2, "LC-ωPBE-D3(BJ)": 171.2, "ωB97M-V in C-PCM": 160.3}, {"member": "SiF₃–CH₃", "note": "Oxidation in several steps. Its zero leaves out the coming together of HSO₅⁻ and H₃O⁺ from a dilute bath, whose free energy is +20 kJ/mol by ωB97M-V at 1 mol/L, from three waters round each. Its record lists a doubt.", "ωB97M-V": 158.6, "PBE0-D3(BJ)": 135.2, "r²SCAN-D4": 97.6, "LC-ωPBE-D3(BJ)": 176.6, "ωB97M-V in C-PCM": 180.5}], "agreement": {"margin": 4.0, "all methods": {"on_each_member's_sign": {"agree": 4, "disagree": 0}, "on_each_pair's_order": {"agree": 4, "disagree": 2}}, "PBE0-D3(BJ) against ωB97M-V": {"on_each_member's_sign": {"agree": 4, "disagree": 0}, "on_each_pair's_order": {"agree": 4, "disagree": 0, "too_close_to_tell": 2}, "mean_difference": -25.0, "mean_absolute_difference_as_percent_of_the_mean_size": 16.1, "mean_absolute_difference_in_changes_between_members_as_percent_of_their_mean_size": 58.6}, "r²SCAN-D4 against ωB97M-V": {"on_each_member's_sign": {"agree": 4, "disagree": 0}, "on_each_pair's_order": {"agree": 4, "disagree": 1, "too_close_to_tell": 1}, "mean_difference": -63.6, "mean_absolute_difference_as_percent_of_the_mean_size": 40.9, "mean_absolute_difference_in_changes_between_members_as_percent_of_their_mean_size": 87.9}, "LC-ωPBE-D3(BJ) against ωB97M-V": {"on_each_member's_sign": {"agree": 4, "disagree": 0}, "on_each_pair's_order": {"agree": 5, "disagree": 0, "too_close_to_tell": 1}, "mean_difference": 18.2, "mean_absolute_difference_as_percent_of_the_mean_size": 11.7, "mean_absolute_difference_in_changes_between_members_as_percent_of_their_mean_size": 18.1}, "ωB97M-V in C-PCM against ωB97M-V": {"on_each_member's_sign": {"agree": 4, "disagree": 0}, "on_each_pair's_order": {"agree": 5, "disagree": 0, "too_close_to_tell": 1}, "mean_difference": 6.78, "mean_absolute_difference_as_percent_of_the_mean_size": 6.4, "mean_absolute_difference_in_changes_between_members_as_percent_of_their_mean_size": 172.4}}}, {"quantity": "the path's highest free energy above the separate reactants at 25 °C, in kJ/mol", "methods_and_checks": ["Each cluster is a free molecule, whose name gives the bond that breaks after a dash, or as atoms 1 and 2 of its SMILES, and one step's rate isn't a film's etch rate. The functionals' values are def2-TZVPD single points by PySCF 2.15.1, in SMD water unless another continuum is named, on B3LYP-D4's structures, which a learned potential proposed, and with B3LYP-D4's vibrations. Any CCSD(T) is Psi4 1.11's DLPNO, with MP2's correction to the basis limit and ωB97M-V's solvation. The separate reactants are the cluster alone, and the etchant with its waters, each at 1 mol/L but for water, which is pure. Every method's barrier is along the path whose top is the lowest found by ωB97M-V, though it may start from a minimum beside that path, and every method's highest free energy is on that same path, which needn't be the lowest by the other methods. These calculations missed their check against measurements. ωB97M-V's barriers are 13 kJ/mol (17%) off on average for molecules in water, and order 49 of 53 clearly different pairs rightly, but its differences are about as far off as the measured ones are large. Against films' etch rates it's 27 kJ/mol (30%) off for Si, Ge and their compounds, and 44 (54%) too low for metals' oxides. It orders only 24 of 35 clear pairs of films rightly, and wrongly makes nitride faster than silica in dilute HF, and Ge slower than Si in H₂O₂.", "In our oxidations by peroxides, ωB97M-V is on average 14 kJ/mol (about 12% of the barrier) above CCSD(T) at 100 highest saddles whose O–O is over 1.7 Å, by up to 49, but on average level with it at 292 shorter ones. So a barrier with a long O–O is probably too high, and its choice between two mechanisms with unlike O–O lengths is unreliable.", "The products' complex is the lowest oxidised form that was found, which may lie further steps beyond the last saddle.", "The etchant's parts start together, and the cost of bringing them together from a dilute bath is left out."], "members": [{"member": "Si(OH)₃–CH₃", "ωB97M-V": 162.0, "PBE0-D3(BJ)": 137.4, "r²SCAN-D4": 101.8, "LC-ωPBE-D3(BJ)": 179.4, "ωB97M-V in C-PCM": 167.0}, {"member": "Si(OH)₂F–CH₃", "ωB97M-V": 147.0, "PBE0-D3(BJ)": 125.6, "r²SCAN-D4": 87.6, "LC-ωPBE-D3(BJ)": 167.1, "ωB97M-V in C-PCM": 140.8}, {"member": "Si(OH)F₂–CH₃", "ωB97M-V": 153.9, "PBE0-D3(BJ)": 123.2, "r²SCAN-D4": 80.2, "LC-ωPBE-D3(BJ)": 171.2, "ωB97M-V in C-PCM": 160.3}, {"member": "SiF₃–CH₃", "ωB97M-V": 158.6, "PBE0-D3(BJ)": 135.2, "r²SCAN-D4": 97.6, "LC-ωPBE-D3(BJ)": 176.6, "ωB97M-V in C-PCM": 180.5}], "agreement": {"margin": 4.0, "all methods": {"on_each_member's_sign": {"agree": 4, "disagree": 0}, "on_each_pair's_order": {"agree": 4, "disagree": 2}}, "PBE0-D3(BJ) against ωB97M-V": {"on_each_member's_sign": {"agree": 4, "disagree": 0}, "on_each_pair's_order": {"agree": 4, "disagree": 0, "too_close_to_tell": 2}, "mean_difference": -25.0, "mean_absolute_difference_as_percent_of_the_mean_size": 16.1, "mean_absolute_difference_in_changes_between_members_as_percent_of_their_mean_size": 58.6}, "r²SCAN-D4 against ωB97M-V": {"on_each_member's_sign": {"agree": 4, "disagree": 0}, "on_each_pair's_order": {"agree": 4, "disagree": 1, "too_close_to_tell": 1}, "mean_difference": -63.6, "mean_absolute_difference_as_percent_of_the_mean_size": 40.9, "mean_absolute_difference_in_changes_between_members_as_percent_of_their_mean_size": 87.9}, "LC-ωPBE-D3(BJ) against ωB97M-V": {"on_each_member's_sign": {"agree": 4, "disagree": 0}, "on_each_pair's_order": {"agree": 5, "disagree": 0, "too_close_to_tell": 1}, "mean_difference": 18.2, "mean_absolute_difference_as_percent_of_the_mean_size": 11.7, "mean_absolute_difference_in_changes_between_members_as_percent_of_their_mean_size": 18.1}, "ωB97M-V in C-PCM against ωB97M-V": {"on_each_member's_sign": {"agree": 4, "disagree": 0}, "on_each_pair's_order": {"agree": 5, "disagree": 0, "too_close_to_tell": 1}, "mean_difference": 6.78, "mean_absolute_difference_as_percent_of_the_mean_size": 6.4, "mean_absolute_difference_in_changes_between_members_as_percent_of_their_mean_size": 172.4}}}, {"quantity": "the free energy of the whole reaction with the neutral reagent, between separate molecules with no explicit water at 25 °C, in kJ/mol", "methods_and_checks": ["Each cluster is a free molecule, whose name gives the bond that breaks after a dash, or as atoms 1 and 2 of its SMILES, and one step's rate isn't a film's etch rate. The functionals' values are def2-TZVPD single points by PySCF 2.15.1, in SMD water unless another continuum is named, on B3LYP-D4's structures, which a learned potential proposed, and with B3LYP-D4's vibrations. Any CCSD(T) is Psi4 1.11's DLPNO, with MP2's correction to the basis limit and ωB97M-V's solvation. The separate reactants are the cluster alone, and the etchant with its waters, each at 1 mol/L but for water, which is pure.", "Against eight measured equilibria, ωB97M-V's net reactions are 28 kJ/mol (109%) too favourable for the four in which HF replaces a borate's OH, and 6 (47%) off on average for the rest."], "members": [{"member": "Si(OH)₃–CH₃", "ωB97M-V": -348.9, "PBE0-D3(BJ)": -342.1, "r²SCAN-D4": -337.6, "LC-ωPBE-D3(BJ)": -351.2, "CCSD(T)": -355.9, "ωB97M-V in C-PCM": -350.0}, {"member": "Si(OH)₂F–CH₃", "ωB97M-V": -342.8, "PBE0-D3(BJ)": -336.7, "r²SCAN-D4": -332.8, "LC-ωPBE-D3(BJ)": -345.0, "CCSD(T)": -351.3, "ωB97M-V in C-PCM": -344.0}, {"member": "Si(OH)F₂–CH₃", "ωB97M-V": -337.3, "PBE0-D3(BJ)": -330.9, "r²SCAN-D4": -326.8, "LC-ωPBE-D3(BJ)": -339.5, "CCSD(T)": -346.1, "ωB97M-V in C-PCM": -338.8}, {"member": "SiF₃–CH₃", "ωB97M-V": -328.6, "PBE0-D3(BJ)": -322.3, "r²SCAN-D4": -318.2, "LC-ωPBE-D3(BJ)": -330.8, "CCSD(T)": -338.3, "ωB97M-V in C-PCM": -330.8}], "agreement": {"margin": 4.0, "all methods": {"on_each_member's_sign": {"agree": 4, "disagree": 0}, "on_each_pair's_order": {"agree": 6, "disagree": 0}}, "PBE0-D3(BJ) against ωB97M-V": {"on_each_member's_sign": {"agree": 4, "disagree": 0}, "on_each_pair's_order": {"agree": 6, "disagree": 0}, "mean_difference": 6.4, "mean_absolute_difference_as_percent_of_the_mean_size": 1.9, "mean_absolute_difference_in_changes_between_members_as_percent_of_their_mean_size": 3.3}, "r²SCAN-D4 against ωB97M-V": {"on_each_member's_sign": {"agree": 4, "disagree": 0}, "on_each_pair's_order": {"agree": 6, "disagree": 0}, "mean_difference": 10.5, "mean_absolute_difference_as_percent_of_the_mean_size": 3.1, "mean_absolute_difference_in_changes_between_members_as_percent_of_their_mean_size": 6.0}, "LC-ωPBE-D3(BJ) against ωB97M-V": {"on_each_member's_sign": {"agree": 4, "disagree": 0}, "on_each_pair's_order": {"agree": 6, "disagree": 0}, "mean_difference": -2.22, "mean_absolute_difference_as_percent_of_the_mean_size": 0.7, "mean_absolute_difference_in_changes_between_members_as_percent_of_their_mean_size": 0.5}, "CCSD(T) against ωB97M-V": {"on_each_member's_sign": {"agree": 4, "disagree": 0}, "on_each_pair's_order": {"agree": 6, "disagree": 0}, "mean_difference": -8.5, "mean_absolute_difference_as_percent_of_the_mean_size": 2.5, "mean_absolute_difference_in_changes_between_members_as_percent_of_their_mean_size": 12.7}, "ωB97M-V in C-PCM against ωB97M-V": {"on_each_member's_sign": {"agree": 4, "disagree": 0}, "on_each_pair's_order": {"agree": 6, "disagree": 0}, "mean_difference": -1.5, "mean_absolute_difference_as_percent_of_the_mean_size": 0.4, "mean_absolute_difference_in_changes_between_members_as_percent_of_their_mean_size": 5.4}}}]}